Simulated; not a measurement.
{"formula": "Zn2GeSe4", "space_group": "I-42m", "property": "Raman spectrum", "method": {"name": "harmonic modes at Γ, from force constants, Born charges and Raman tensors by perturbation theory in r²SCAN, with Placzek's formula for a powder's areas at 532 nm and 300 K, off resonance", "program": "The DFT code, with our own scripts for the modes, their symmetries and their areas", "known_error": "In our tests on 40 insulators, half of 110 measured Raman lines were met within 1.4%, and nine in ten within 7%; the line of largest area was the one that is measured strongest in 8 of 10 crystals (whose spectra we took from memory), and no efficiency was set against a measured one."}, "notes": ["Strongest means of largest area. Widths aren't calculated, and a narrow line may stand taller.", "Only a few kinds of bond are examined in naming a mode's motion, so it may also stretch others.", "Stability away from Γ wasn't calculated.", "The remaining notes are on the crystal's structure and ground state.", "The gap in r²SCAN is typically 20 to 30% too narrow, by our tests."], "caution": "Some of these results are doubtful; see the notes after them.", "structure": {"cell": {"a": 5.699, "c": 10.571}, "sites": [["Zn", "4d", 0, 0.5, 0.25], ["Ge", "2a", 0, 0, 0], ["Se", "8i", 0.2484, 0.2484, 0.3833]], "relaxed_in": "r²SCAN", "starting_structure": "a calculated one from the Materials Project"}, "values": {"lines_allowed_by_symmetry": 12, "strongest_line_cm-1": 207, "strongest_line_percent_of_area": 42, "strongest_line_efficiency_1e-9_per_cm_per_sr": 2500, "total_efficiency_1e-9_per_cm_per_sr": 6000, "lines": [{"frequency_cm-1": 76, "symmetry": "E", "area_percent_of_strongest": 16, "kinetic_energy_and_motion": "Se 66%, Zn 31%"}, {"frequency_cm-1": 87, "symmetry": "B1", "area_percent_of_strongest": 3, "kinetic_energy_and_motion": "Zn 73%, Se 27%"}, {"frequency_cm-1": 100, "symmetry": "E", "area_percent_of_strongest": 14, "kinetic_energy_and_motion": "Zn 40%, Se 40%, Ge 20%"}, {"frequency_cm-1": 134, "symmetry": "B2", "area_percent_of_strongest": 8, "kinetic_energy_and_motion": "Se 73%, Ge 27%"}, {"frequency_cm-1": 137, "symmetry": "A1", "area_percent_of_strongest": 66, "kinetic_energy_and_motion": "Se 100%"}, {"frequency_cm-1": 191, "symmetry": "E", "area_percent_of_strongest": 18, "kinetic_energy_and_motion": "Zn 62%, Se 38%; stretches Zn–Se"}, {"frequency_cm-1": 198, "symmetry": "B2", "area_percent_of_strongest": "<1", "kinetic_energy_and_motion": "Zn 73%, Se 25%; stretches Zn–Se"}, {"frequency_cm-1": 207, "symmetry": "A1", "area_percent_of_strongest": 100, "kinetic_energy_and_motion": "Se 100%"}, {"frequency_cm-1": 209, "symmetry": "E", "area_percent_of_strongest": 2, "kinetic_energy_and_motion": "Se 58%, Zn 41%; stretches Zn–Se"}, {"frequency_cm-1": 226, "symmetry": "B1", "area_percent_of_strongest": 9, "kinetic_energy_and_motion": "Se 73%, Zn 27%; stretches Zn–Se"}, {"frequency_cm-1": 253, "symmetry": "B2", "area_percent_of_strongest": 3, "kinetic_energy_and_motion": "Ge 58%, Se 41%; stretches Ge–Se"}, {"frequency_cm-1": 277, "symmetry": "E", "area_percent_of_strongest": "<1", "kinetic_energy_and_motion": "Ge 61%, Se 38%; stretches Ge–Se"}], "optical_modes_by_where_symmetry_allows_them": {"Raman": "2A1 + 2B1", "Raman and infrared": "3B2 + 5E", "neither Raman nor infrared": "A2"}, "mean_electronic_permittivity": 6.7}, "ground_state": {"method": "r²SCAN", "program": "dft", "energy_above_hull_meV_per_atom": 10, "magnetic_order": "none"}, "notes_on_the_results": {"notes": ["The line at 137 cm⁻¹ is 66% as strong as the strongest, so the calculation's error could make them change places.", "In the vibration at 207 cm⁻¹, with the largest move of an atom taken as 0.1 Å, the first-order changes of length include +0.10 Å for Ge–Se (2.37 Å long) and −0.04 Å for Zn–Se (2.46 Å long).", "With a least direct gap of only 2.00 eV in r²SCAN, the Raman strengths are rough, and in our test a gap of 1.2 eV gave ZnO the wrong strongest line. They grow fast as a gap narrows, so any error in the gap shows in them, and a laser of 2.33 eV that is near the real gap, or above it, gives other strengths, by resonance.", "Polar modes are given at their transverse frequencies, with only the Raman area that is scattered within about 15 cm⁻¹ of those. Their longitudinal and oblique waves scatter at other frequencies, up to 291 cm⁻¹, and are left out of the lines, the total and the shares."]}, "run_times": {"this_property": ["r²SCAN DFPT Γ-point phonons, permittivity and Born charges with their ground state (7 atoms, 5×5×5 k-mesh, further k-points of its own for the field's response): 51 s on 4 vCPUs (AMD EPYC 9R45).", "r²SCAN DFPT Raman tensors and χ⁽²⁾ with their ground state (7 atoms, 4×4×4 k-mesh, 9×9×9 k-mesh for the density and further k-points of its own for the field's response): 4.3 min on 16 vCPUs (Intel Xeon).", "Together these used 72 vCPU-minutes."]}}